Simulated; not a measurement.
{"formula": "CaAl2O4", "space_group": "P2_1/m", "property": "band gap", "method": {"name": "HSE06, without phonons or spin–orbit coupling, but for the values that name the coupling", "program": "dft"}, "notes": ["Coordinates of k are in the reciprocal axes of the conventional cell."], "values": {"band_gap_eV": 6.89, "gap_type": "direct", "valence_top_at": "Γ", "conduction_bottom_at": "Γ", "least_direct_gap_eV": 6.89, "band_gap_with_spin_orbit_eV": 6.89}, "structure": {"cell": {"a": 5.559, "b": 3.761, "c": 7.052, "beta": 101.4}, "sites": [["Ca", "2e", 0.2313, 0.25, 0.4282], ["Al", "2e", 0.3464, 0.25, 0.8712], ["Al", "2e", 0.8442, 0.25, 0.8877], ["O", "2e", 0.0424, 0.25, 0.6969], ["O", "2e", 0.1433, 0.25, 0.0746], ["O", "2e", 0.5568, 0.25, 0.6934], ["O", "2e", 0.6421, 0.25, 0.0715]], "relaxed_in": "r²SCAN", "starting_structure": "a calculated one from the Materials Project"}, "ground_state": {"method": "r²SCAN", "program": "dft", "energy_above_hull_meV_per_atom": 0, "band_gap_eV": 5.7, "magnetic_order": "none"}, "notes_on_the_results": {"notes": ["The valence bands are as high at the zone-boundary point k = (0, 0, 0.5), to within 0.01 eV.", "Spin–orbit coupling doesn't change the gap in r²SCAN on this structure, and so is taken not to change HSE06's."], "on_the_method": {"known_error": "In our tests on 19 crystals other than halides to which it gave over 6 eV, HSE06 missed the measured gap, mostly an edge of absorption, by 0.65 eV on average, and was usually too narrow."}}, "run_times": {"this_property": ["HSE06 single point with band energies (14 atoms, 36 k-points, bands at 4 k-points): 34 s on 16 vCPUs (AMD EPYC).", "r²SCAN+SOC single point with band energies (14 atoms, 60 k-points, with a search for the band edges): 2.1 min on 16 vCPUs (Intel Xeon).", "Together these used 42 vCPU-minutes.", "Of these, the runs added for a study of the band edges with spin–orbit coupling used 33 vCPU-minutes."]}}